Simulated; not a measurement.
{"material": "amorphous SiO₂/largely crystalline HfO₂ with an oxide layer of 75% Sr and 25% Nd", "family": "dipole layers between amorphous silica and largely crystalline hafnia", "design": {"dopant": "Nd", "codopant": "Sr", "share": 75}, "added_cations_1e14_per_cm2": {"Nd": 1.81, "Sr": 5.44}, "method": "Learned potentials made this structure. NEP89 quenched the two films, and PET-MAD relaxed them, and then, with every mass set to 25 u, melted the middle of the stack at 5000 K, held it at 3200 K for 4.5 ps, cooled it to 1400 K in 9 ps and then to 100 K, and relaxed it. r²SCAN in our DFT code at 500 eV (PAW, Γ point, dipole correction) then relaxed it for up to 12 steps, towards 0.12 eV/Å. Atoms tagged 0 stayed where the potentials put them, and those tagged 2 moved as one body. The undoped stacks' and crystalline oxides' values were calculated beforehand in our DFT code, with the same PAW files. A threshold shift is the vacuum step of a blank, which is the same stack with a layer of HfO₂, less this stack's. The learned potential is poor for open 4f shells, so it melted La in place of Nd, and only the DFT relaxation tells the two apart. There Nd is trivalent, with its 4f electrons held in the core, so their levels are left out of the gap.", "check_against_measurements": "This method missed its check: for six elements, differences between mean shifts were 0.32 V off, where 0.25 was allowed and predicting no change gives 0.44. That supports a large change's direction, and not its size. The other quantities are unchecked. No measured shift was compared for Nd. Measured with Sr alone, in other stacks: the most negative of five caps of unknown dose (Kirsch et al., Applied Physics Letters, 2008), whose shifts were 0.25 to 0.6 V in size (Sivasubramani et al., VLSI Symposium 2007).", "limits": "There is no silicon channel, gate metal or fixed charge, and the layer was put at the interface by hand. The potentials have no explicit long-range electrostatics. PET-MAD's energies favour large dipoles more than r²SCAN's do, so it probably exaggerates differences between layers. The slab's free faces can set its gap. The melt's height is fixed by an assumed volume for each oxide, which the added thickness mostly repeats.", "note": "This is one small glass. Its step scatters from glass to glass by 0.6 to 1.2 V, depending on the layer, so only the mean of many is a prediction. A state's shares are as our DFT code divides it among the atoms, and another division would give other shares.", "caution": "Some of these results are doubtful; see the notes after them.", "zero_of_the_shifts": "The blank only adds HfO₂ to HfO₂, which should shift nothing, yet its vacuum step lies 0.26 ± 0.05 V from that of the stack with no layer, for an unknown cause. So the zero of these shifts is unsure by about that much, and those from the blank were mostly more negative than the measured ones.", "threshold_shift_of_all_cells_V": {"mean": -0.955, "standard_error": 0.083, "cells": 128, "mean_from_the_stack_with_no_layer": -0.69}, "r2SCAN": {"vacuum_step_hafnia_less_silica_eV": -0.251, "slab_gap_eV": 3.863, "highest_filled_state_shares": {"Si": 0.03, "O": 0.95, "Hf": 0.01, "Sr": 0.01, "Nd": 0.01}, "lowest_empty_state_shares": {"Si": 0.27, "O": 0.67, "Hf": 0.01, "Sr": 0.04, "Nd": 0.0}, "threshold_shift_V": -1.015, "largest_force_left_eV_per_angstrom": 0.102, "dopants": {"Nd": {"effective_coordination_number": 6.31, "oxygen_bond_angstrom": 2.468, "share_of_its_oxygens_on_Si": 0.29, "share_of_its_oxygens_on_Hf": 0.79}, "Sr": {"effective_coordination_number": 5.41, "oxygen_bond_angstrom": 2.543, "share_of_its_oxygens_on_Si": 0.57, "share_of_its_oxygens_on_Hf": 0.54}}, "Si_O_Si_bridges": 42, "oxygens_on_one_Si": 12, "O_O_bonds": 0}, "structure_from_the_learned_potentials": {"cell_angstrom": [10.5, 10.5, 29.0], "elements": "Si O Si O O O O O O Si O O Si O O O Si O O O Si O O O Si O O O O O Si O Si Si Si Si Si Si O O O O O Si Si O O O Si O O Si O Si Si O O Si O Si O O O O Si O O O O O Si O O O O Hf O O O O Hf O O Hf O Hf Hf O O O O O Hf O Hf O Hf O Hf Hf Hf O Hf O Hf O Hf O Hf O O Hf O O Hf O Hf O O O O O O Hf Hf Hf Hf O O O O Hf O O O O O O O O O Hf O O O Sr O O Nd Sr O Sr O Sr O O O Nd Sr O Sr", "tags": "11010110011110111000000011111010111100011100100100101001100110111001000112222112122212121111211211121212221122211211221112111221122222221111221211111111111111111", "positions_angstrom": [[9.111, 1.568, 11.423], [8.067, 0.903, 12.509], [9.562, 9.841, 6.45], [6.514, 8.335, 13.02], [8.583, 8.67, 5.841], [2.24, 7.614, 13.93], [0.408, 8.174, 11.219], [3.155, 3.699, 8.005], [9.185, 4.072, 5.745], [2.596, 4.008, 10.764], [1.482, 9.942, 9.699], [10.211, 0.389, 11.221], [7.801, 8.66, 9.601], [2.905, 9.26, 7.737], [4.051, 0.324, 9.674], [6.095, 3.412, 10.07], [2.979, 9.62, 9.29], [1.441, 1.63, 7.44], [7.373, 2.01, 5.924], [2.531, 6.176, 7.454], [7.741, 3.559, 6.376], [5.068, 5.57, 7.734], [2.299, 7.861, 5.514], [6.284, 1.317, 8.196], [9.123, 8.058, 14.988], [1.514, 3.23, 9.783], [9.269, 9.246, 9.496], [3.746, 2.91, 11.117], [6.25, 0.475, 14.227], [8.574, 0.166, 7.466], [5.626, 9.629, 13.533], [7.752, 3.458, 8.031], [5.0, 9.8, 10.538], [7.067, 2.454, 9.146], [5.23, 3.424, 11.544], [7.052, 1.705, 13.483], [7.122, 0.737, 6.939], [2.515, 6.272, 5.837], [0.587, 4.054, 7.46], [4.963, 10.112, 12.105], [5.122, 4.938, 12.022], [3.387, 5.31, 9.892], [2.121, 0.061, 5.536], [1.067, 1.28, 5.871], [7.768, 7.4, 12.569], [4.037, 5.784, 5.36], [10.129, 0.573, 5.537], [4.01, 8.507, 10.093], [3.575, 5.255, 8.289], [0.416, 9.106, 6.961], [8.2, 1.779, 10.047], [7.108, 8.424, 6.54], [9.767, 2.874, 11.988], [5.492, 5.781, 6.174], [1.964, 9.177, 6.411], [6.524, 9.588, 10.008], [7.79, 7.524, 10.849], [1.657, 3.068, 8.177], [7.347, 8.009, 8.1], [1.795, 8.626, 15.076], [9.099, 7.977, 13.32], [6.373, 9.893, 6.381], [1.937, 4.585, 12.073], [2.737, 8.45, 16.456], [0.107, 9.503, 10.483], [0.985, 2.749, 5.162], [1.237, 5.369, 5.289], [5.937, 2.43, 12.554], [6.233, 7.219, 5.908], [6.572, 4.59, 5.848], [0.334, 4.105, 5.859], [0.237, 7.981, 15.463], [6.238, 1.421, 17.825], [2.276, 8.153, 22.017], [0.513, 3.219, 23.832], [4.025, 7.039, 22.304], [5.77, 5.632, 21.818], [0.381, 9.587, 20.193], [4.032, 1.16, 20.141], [7.529, 0.412, 23.769], [7.919, 4.771, 14.918], [4.021, 3.223, 23.831], [0.519, 0.41, 23.775], [4.019, 1.788, 22.306], [8.437, 9.38, 15.509], [0.525, 7.036, 22.311], [9.214, 5.703, 19.709], [7.517, 3.222, 23.828], [5.591, 4.05, 18.324], [0.68, 3.026, 16.332], [5.525, 6.742, 17.94], [0.24, 4.426, 19.175], [9.267, 4.372, 23.406], [9.358, 1.84, 18.191], [5.914, 5.611, 19.57], [2.263, 0.376, 21.821], [9.257, 0.29, 19.616], [9.833, 9.633, 17.953], [0.563, 8.239, 18.727], [2.267, 4.371, 23.406], [2.231, 0.252, 19.784], [5.769, 2.904, 22.011], [3.805, 7.807, 18.061], [4.017, 5.663, 23.772], [0.515, 1.786, 22.304], [4.031, 8.471, 23.832], [7.522, 2.939, 18.237], [0.52, 6.792, 20.267], [5.77, 4.373, 23.4], [7.524, 8.472, 23.83], [5.775, 8.156, 22.009], [5.913, 0.396, 19.496], [0.658, 1.643, 20.139], [9.268, 5.632, 21.825], [2.112, 5.387, 19.679], [2.031, 0.97, 17.914], [9.278, 9.624, 23.401], [9.278, 8.153, 22.017], [3.028, 5.33, 15.854], [4.016, 2.48, 15.776], [7.554, 9.714, 19.51], [0.53, 8.468, 23.838], [4.935, 9.503, 18.193], [4.451, 4.175, 16.55], [0.958, 2.675, 18.236], [7.52, 1.788, 22.3], [5.778, 9.621, 23.401], [7.486, 6.85, 20.116], [5.87, 4.891, 15.343], [5.772, 0.379, 21.818], [7.516, 5.664, 23.778], [7.525, 7.039, 22.305], [4.021, 0.412, 23.774], [2.266, 2.9, 22.02], [9.273, 0.378, 21.814], [2.261, 5.628, 21.822], [7.795, 2.728, 14.456], [7.706, 4.381, 19.657], [1.965, 6.638, 18.15], [8.265, 4.144, 16.823], [0.519, 5.661, 23.783], [2.276, 9.621, 23.406], [9.608, 6.865, 18.139], [9.267, 2.906, 22.012], [4.643, 9.069, 14.641], [7.515, 8.257, 17.577], [8.381, 6.754, 15.593], [2.548, 8.871, 19.227], [0.598, 5.431, 16.34], [0.857, 3.008, 13.629], [2.649, 3.876, 18.517], [0.551, 6.453, 12.626], [7.564, 5.882, 12.971], [9.981, 0.608, 16.03], [7.509, 1.688, 20.14], [10.014, 4.897, 14.444], [1.655, 10.237, 14.979], [3.914, 0.354, 16.203], [5.919, 6.043, 10.174], [3.967, 6.438, 20.005], [4.391, 6.449, 14.006]]}, "structure_after_r2SCAN": {"cell_angstrom": [10.5, 10.5, 29.0], "elements": "Si O Si O O O O O O Si O O Si O O O Si O O O Si O O O Si O O O O O Si O Si Si Si Si Si Si O O O O O Si Si O O O Si O O Si O Si Si O O Si O Si O O O O Si O O O O O Si O O O O Hf O O O O Hf O O Hf O Hf Hf O O O O O Hf O Hf O Hf O Hf Hf Hf O Hf O Hf O Hf O Hf O O Hf O O Hf O Hf O O O O O O Hf Hf Hf Hf O O O O Hf O O O O O O O O O Hf O O O Sr O O Nd Sr O Sr O Sr O O O Nd Sr O Sr", "tags": "11010110011110111000000011111010111100011100100100101001100110111001000112222112122212121111211211121212221122211211221112111221122222221111221211111111111111111", "positions_angstrom": [[9.207, 1.384, 11.487], [7.969, 0.805, 12.407], [9.562, 9.841, 6.45], [6.325, 8.054, 12.994], [8.583, 8.67, 5.841], [1.727, 7.385, 13.68], [0.205, 7.795, 10.982], [3.155, 3.699, 8.005], [9.185, 4.072, 5.745], [2.61, 4.006, 10.741], [1.43, 9.741, 9.761], [10.136, 0.055, 11.347], [7.736, 8.689, 9.564], [2.905, 9.26, 7.737], [3.962, 0.256, 9.698], [6.146, 3.191, 10.112], [2.928, 9.526, 9.307], [1.441, 1.63, 7.44], [7.373, 2.01, 5.924], [2.531, 6.176, 7.454], [7.741, 3.559, 6.376], [5.068, 5.57, 7.734], [2.299, 7.861, 5.514], [6.284, 1.317, 8.196], [8.82, 7.832, 14.86], [1.458, 3.312, 9.771], [9.214, 9.233, 9.43], [3.664, 2.788, 10.968], [6.165, 0.185, 14.146], [8.574, 0.166, 7.466], [5.463, 9.372, 13.486], [7.752, 3.458, 8.031], [4.953, 9.713, 10.485], [7.178, 2.358, 9.158], [5.143, 3.199, 11.485], [6.864, 1.447, 13.389], [7.122, 0.737, 6.939], [2.515, 6.272, 5.837], [0.587, 4.054, 7.46], [4.876, 9.916, 12.059], [5.082, 4.708, 11.956], [3.411, 5.288, 9.89], [2.121, 0.061, 5.536], [1.067, 1.28, 5.871], [7.629, 7.276, 12.429], [4.037, 5.784, 5.36], [10.129, 0.573, 5.537], [3.998, 8.416, 10.014], [3.575, 5.255, 8.289], [0.416, 9.106, 6.961], [8.391, 1.778, 10.038], [7.108, 8.424, 6.54], [10.022, 2.546, 12.154], [5.492, 5.781, 6.174], [1.964, 9.177, 6.411], [6.484, 9.66, 9.943], [7.667, 7.556, 10.763], [1.657, 3.068, 8.177], [7.347, 8.009, 8.1], [1.38, 8.359, 14.882], [8.951, 7.82, 13.203], [6.373, 9.893, 6.381], [2.068, 4.583, 12.112], [2.432, 8.169, 16.163], [0.029, 9.251, 10.469], [0.985, 2.749, 5.162], [1.237, 5.369, 5.289], [5.695, 2.126, 12.505], [6.233, 7.219, 5.908], [6.572, 4.59, 5.848], [0.334, 4.105, 5.859], [-0.114, 7.716, 15.464], [5.732, 1.206, 17.514], [1.798, 7.883, 21.713], [0.036, 2.95, 23.528], [3.547, 6.77, 22.0], [5.293, 5.363, 21.514], [-0.095, 9.313, 19.901], [3.558, 0.906, 19.858], [7.052, 0.143, 23.465], [7.588, 4.54, 14.717], [3.543, 2.954, 23.526], [0.042, 0.141, 23.471], [3.541, 1.519, 22.002], [8.083, 9.14, 15.324], [0.047, 6.767, 22.006], [8.734, 5.458, 19.413], [7.039, 2.952, 23.524], [5.151, 3.815, 17.95], [0.278, 2.784, 16.11], [5.093, 6.5, 17.653], [-0.232, 4.217, 18.779], [8.79, 4.102, 23.101], [8.89, 1.624, 17.89], [5.452, 5.338, 19.257], [1.786, 0.106, 21.516], [8.803, 0.049, 19.301], [9.411, 9.46, 17.653], [0.09, 8.01, 18.401], [1.789, 4.102, 23.101], [1.769, -0.026, 19.495], [5.291, 2.634, 21.706], [3.373, 7.54, 17.813], [3.54, 5.393, 23.468], [0.037, 1.516, 21.999], [3.554, 8.202, 23.528], [7.066, 2.696, 17.952], [0.045, 6.536, 19.955], [5.292, 4.103, 23.095], [7.047, 8.202, 23.526], [5.298, 7.886, 21.705], [5.439, 0.173, 19.196], [0.179, 1.37, 19.836], [8.79, 5.362, 21.52], [1.644, 5.16, 19.381], [1.654, 0.727, 17.636], [8.8, 9.355, 23.097], [8.801, 7.884, 21.713], [2.508, 4.868, 15.461], [3.47, 2.168, 15.313], [7.086, 9.493, 19.211], [0.052, 8.199, 23.534], [4.473, 9.27, 17.927], [4.016, 3.828, 16.153], [0.542, 2.414, 17.992], [7.043, 1.518, 21.995], [5.3, 9.352, 23.096], [7.008, 6.586, 19.806], [5.456, 4.587, 15.012], [5.295, 0.11, 21.514], [7.038, 5.395, 23.473], [7.047, 6.769, 22.0], [3.544, 0.143, 23.47], [1.788, 2.63, 21.716], [8.796, 0.109, 21.51], [1.784, 5.358, 21.518], [7.533, 2.473, 14.408], [7.23, 4.119, 19.373], [1.514, 6.378, 17.816], [7.931, 4.028, 16.627], [0.041, 5.391, 23.478], [1.799, 9.352, 23.102], [9.118, 6.646, 17.855], [8.79, 2.637, 21.708], [4.379, 8.87, 14.52], [7.019, 8.041, 17.3], [7.971, 6.536, 15.328], [2.071, 8.611, 18.916], [-0.004, 5.157, 16.242], [1.279, 2.87, 13.83], [2.209, 3.597, 18.324], [0.098, 5.987, 12.37], [7.541, 5.69, 12.522], [9.484, 0.521, 15.648], [7.026, 1.469, 19.815], [9.615, 4.681, 14.277], [1.278, 9.977, 14.812], [3.443, 0.026, 16.006], [6.232, 5.666, 10.19], [3.499, 6.191, 19.69], [3.816, 6.16, 13.667]]}, "notes_on_the_results": {"known_limit": "Where our DFT code holds a lanthanide's 4f shell in the core, it uses pslibrary's PAW files with an added f projector. That projector was set by agreement with VASP, so a repeat in VASP isn't wholly independent. "}, "run_times": ["melt and quench of 2 cells with the learned potential PET-MAD, 64 runs (161 atoms): 1,930 to 5,712 s each on 4 vCPUs (AMD EPYC, Intel Xeon).", "r²SCAN relaxation in our DFT code, 128 runs (161 atoms): 146 to 1,354 s each on 16 vCPUs (AMD EPYC, Intel Xeon).", "HSE06 single point in our DFT code, 4 runs (161 atoms): 535 to 1,103 s each on 16 vCPUs (AMD EPYC, Intel Xeon)."]}